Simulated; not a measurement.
{"formula": "ZrTiCS", "space_group": "P-3m1", "property": "relaxed structure and formation energy", "method": {"name": "r²SCAN", "program": "dft", "known_error": "On compounds other than oxides and halides in our tests, it missed measured formation enthalpies by 0.06 eV per atom and volumes by 1.6% on average. Its competing phases and elements may have used any of our builds. Put on one zero, their energies agreed within 0.13 meV per atom in nine of ten, but about one magnetic run in fifty ended in another state."}, "notes": ["A learned potential took the relaxation's first steps, and DFT finished it. No distortion of lower symmetry was looked for, except any that an order of spins or orbitals brings, so the crystal may be unstable against one.", "The hull is built from a list of measured and predicted phases of these elements, in the same method. Most of those were relaxed by a learned potential and then loosely by DFT, which in a few left the potential's cell as it was.", "In our tests the cohesive energies of 22 transition metals missed by 0.4 eV per atom on average, and a compound carries its elements' errors in proportion.", "The states at the Fermi level are averaged over about 0.1 eV.", "A label such as C1 counts that element's sites, in the structure's order.", "Our list of phases has no other structure of this formula, so none was compared."], "structure": {"cell": {"a": 3.325, "c": 11.705}, "sites": [["Zr", "2d", "1/3", "2/3", 0.1075], ["Ti", "2d", "1/3", "2/3", 0.4082], ["C", "1a", 0, 0, 0], ["C", "1b", 0, 0, 0.5], ["S", "2d", "1/3", "2/3", 0.7348]], "relaxed_in": "r²SCAN", "before_relaxation": {"source": "a calculated one from the Open Quantum Materials Database", "space_group": "P-3m1", "cell": {"a": 3.327, "c": 11.736}, "sites": [["Zr", "2d", "1/3", "2/3", 0.1082], ["Ti", "2d", "1/3", "2/3", 0.4083], ["C", "1a", 0, 0, 0], ["C", "1b", 0, 0, 0.5], ["S", "2d", "1/3", "2/3", 0.7342]]}}, "values": {"formation_energy_eV_per_atom": -1.454, "energy_above_hull_meV_per_atom": 35, "cohesive_energy_eV_per_atom": 6.69, "band_gap_eV": 0.0, "states_at_fermi_level_per_eV_per_atom": 0.19, "unenhanced_sommerfeld_coefficient_mJ_per_K2_per_mol_of_atoms": 0.44, "density_g_per_cm3": 5.43, "volume_Å3_per_atom": 14.01, "magnetic_order": "none", "dimensions_of_bonding": 3, "is_polar": false, "nearest_neighbours_Å": {"Ti–C": 2.2, "Zr–C": 2.3, "Ti–S": 2.55}, "neighbours": {"Zr": "3 C at 2.30 Å, 3 S at 2.66 Å, 9 Zr (3 at 3.17 and 6 at 3.33 Å) and 1 Ti at 3.52 Å [ZrC₃S₃ octahedron, angles 77 to 94°]", "Ti": "3 C at 2.20 Å, 3 S at 2.55 Å, 9 Ti (3 at 2.88 and 6 at 3.33 Å) and 1 Zr at 3.52 Å [TiC₃S₃ octahedron, angles 82 to 98°]", "C1": "6 Zr at 2.30 Å", "C2": "6 Ti at 2.20 Å", "S": "3 Ti at 2.55 Å and 3 Zr at 2.66 Å"}, "lowest_mixture_of_other_formulas": [{"formula": "Ti2CS", "space_group": "P6_3/mmc", "share_of_atoms": 0.5, "formation_energy_eV_per_atom": -1.427, "structure_is_from": "the Materials Project"}, {"formula": "Zr2CS", "space_group": "P6_3/mmc", "share_of_atoms": 0.5, "formation_energy_eV_per_atom": -1.552, "structure_is_from": "the Materials Project"}], "energy_above_that_mixture_meV_per_atom": 35}, "notes_on_the_results": {"notes": ["Through its 3 C and 3 S, Zr shares a face with 1 Ti, edges with 9 Zr, and corners with 3 Zr (Zr–C–Zr 180°) and 6 Ti. Through its 3 C and 3 S, Ti shares a face with 1 Zr, edges with 9 Ti, and corners with 6 Zr and 3 Ti (Ti–C–Ti 180°).", "The formation energy is relative to ω-Zr (lower in r²SCAN than its usual form), ω-Ti (lower in r²SCAN than its usual form), graphite and orthorhombic S₈.", "No lower state came from starting with parallel spins.", "Its electrons could fill whole bands, but these overlap the next by at least 0.85 eV."]}, "run_times": {"relaxation_and_ground_state": ["The learned potential PET-MAD, first guess at the structure, which DFT may not use (8 atoms): 8 s on 4 vCPUs (AMD EPYC).", "r²SCAN single point, 5 runs (8 atoms): from 6 s (98 k-points, spin-polarised) to 13 s (972 k-points) on 4 vCPUs, summing to 47 s.", "r²SCAN relaxation (8 atoms, 450 k-points, 6 steps): 10 s on 16 vCPUs (Intel Xeon).", "r²SCAN single point with band energies (8 atoms, 576 k-points, bands at 230 k-points): 7 s on 16 vCPUs (Intel Xeon).", "Together these used 8.2 vCPU-minutes."]}}